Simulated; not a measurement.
{"formula": "Pt6GaSn", "space_group": "I-42m", "property": "Mössbauer parameters", "of": {"nucleus": "119Sn"}, "method": {"name": "r²SCAN", "program": "dft", "known_error": "In our tests its isomer shifts missed 27 measured ones by 0.12 mm/s on average, and its splittings were typically a quarter off, and too large for tin(II)."}, "notes": ["The parameters are for atoms at rest. Velocities are for the γ ray of 23.87 keV. The splitting has the sign of eQVzz, for the excited level's tabulated quadrupole moment Q of −132 mb (Stone, IAEA, INDC(NDS)-0833, 2021).", "The isomer shift is against CaSnO₃ or SnO₂, from the density at the nucleus by a straight line that is fitted to the measured shifts of 27 sites. How well it ranks similar crystals hasn't been tested.", "Spin–orbit coupling is left out, which can move the gradients at and beside Pt and Sn. In our tests it moved some heavy elements' by next to nothing, and Bi's in Bi₂Se₃ by over half."], "caution": "The crystal's structure or ground state is in some doubt; see the notes after the results.", "structure": {"cell": {"a": 5.611, "c": 7.947}, "sites": [["Pt", "4c", 0, 0.5, 0], ["Pt", "8i", 0.2357, 0.2357, 0.2473], ["Ga", "2a", 0, 0, 0], ["Sn", "2b", 0, 0, 0.5]], "relaxed_in": "r²SCAN", "starting_structure": "a guess, made by putting other elements into another crystal's structure, and relaxing or resizing it with learned potentials"}, "values": {"sites": {"Sn": {"isomer_shift_mm_per_s": 1.38, "quadrupole_splitting_mm_per_s": 0.07, "Vzz_1e21_V_per_m2": -0.88, "asymmetry": 0, "Vzz_axis": "along c"}}}, "ground_state": {"method": "r²SCAN", "program": "dft", "energy_above_hull_meV_per_atom": 14, "magnetic_order": "none"}, "notes_on_the_results": {"notes": ["By Löwdin's projections, Sn's valence shell holds 1.42 s and 2.55 p electrons, of which the p orbital along the axis of Vzz holds 0.85 electrons, and the two across it 0.85 each on average. These counts move charge from anions to cations, so they compare only between sites with like neighbours, and to about 0.03 electron. In our tests an imbalance of under 0.2 electron followed the gradient poorly. In a few test crystals an s electron was worth about +3.6 mm/s of shift, and a p electron −0.4.", "The remaining notes are on the crystal's structure and ground state.", "Another structure of this formula, one from Alexandria in space group P4/mmm, lies 11 meV per atom below the crystal."]}, "run_times": {"this_property": ["r²SCAN single point with electric field gradients (8 atoms, 15×15×15 k-mesh): 22 s on 16 vCPUs (AMD EPYC).", "r²SCAN single point with electric field gradients (8 atoms, 1,600 k-points): 60 s on 4 vCPUs (Intel Xeon).", "r²SCAN single point (8 atoms, 9×9×9 k-mesh): 35 s on 4 vCPUs (AMD EPYC).", "Together these used 12 vCPU-minutes."]}}